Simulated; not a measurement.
{"formula": "Y2Sc4S9", "space_group": "P-3c1", "property": "electric field gradients and quadrupole couplings", "method": {"name": "r²SCAN", "program": "dft", "known_error": "In our tests on 74 crystals, 83 quadrupole couplings of various elements lay typically 10% from the measured ones, and within 25% four times in five, though small ones can be far off."}, "notes": ["The gradients are for atoms at rest. Vzz is the tensor's principal value of largest size. A coupling is the size of eQVzz/h, for the isotope's tabulated quadrupole moment Q (Stone, IAEA, INDC(NDS)-0833, 2021). A site's number counts its element's sites in the structure's order.", "The remaining notes are on the crystal's structure and ground state.", "The gap in r²SCAN is typically 20 to 30% too narrow, by our tests."], "values": {"sites": {"Y": {"Vzz_1e21_V_per_m2": 1.68, "asymmetry": 0.0}, "Sc1": {"Vzz_1e21_V_per_m2": -0.37, "asymmetry": 0.0, "Vzz_axis": "along c", "isotope": "45Sc", "quadrupole_coupling_size_MHz": 1.95, "highest_NQR_line_MHz": 0.419}, "Sc2": {"Vzz_1e21_V_per_m2": 0.0}, "S1": {"Vzz_1e21_V_per_m2": -3.19, "asymmetry": 0.43, "isotope": "33S", "quadrupole_coupling_size_MHz": 5.36, "highest_NQR_line_MHz": 2.76}, "S2": {"Vzz_1e21_V_per_m2": -2.68, "asymmetry": 0.61, "isotope": "33S", "quadrupole_coupling_size_MHz": 4.51, "highest_NQR_line_MHz": 2.39}}}, "structure": {"cell": {"a": 6.603, "c": 17.906}, "sites": [["Y", "4c", 0, 0, 0.1485], ["Sc", "4d", "1/3", "2/3", 0.0118], ["Sc", "4d", "1/3", "2/3", 0.3191], ["S", "6f", 0.318, 0, 0.25], ["S", "12g", 0.0241, 0.3773, 0.9172]], "relaxed_in": "r²SCAN", "starting_structure": "a calculated one from the Alexandria database"}, "ground_state": {"method": "r²SCAN", "program": "dft", "energy_above_hull_meV_per_atom": 52, "magnetic_order": "none"}, "notes_on_the_results": {"notes": ["At Sc2, Vzz is under 0.005 in size, and is counted as zero."]}, "run_times": {"this_property": ["r²SCAN single point with electric field gradients (30 atoms, 72 k-points): 9 s on 16 vCPUs (AMD EPYC)."]}}